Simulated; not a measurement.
{"material": "amorphous SiO₂/largely crystalline HfO₂ with an oxide layer of 75% Nb and 25% La", "family": "dipole layers between amorphous silica and largely crystalline hafnia", "design": {"dopant": "Nb", "codopant": "La", "share": 25}, "added_cations_1e14_per_cm2": {"La": 1.81, "Nb": 5.44}, "method": "Learned potentials made this structure. NEP89 quenched the two films, and PET-MAD relaxed them, and then, with every mass set to 25 u, melted the middle of the stack at 5000 K, held it at 3200 K for 4.5 ps, cooled it to 1400 K in 9 ps and then to 100 K, and relaxed it. r²SCAN at 500 eV (PAW, Γ point, dipole correction) then relaxed it for up to 12 steps, towards 0.12 eV/Å. Atoms tagged 0 stayed where the potentials put them, and those tagged 2 moved as one body. The undoped stacks' and crystalline oxides' values were calculated beforehand in the DFT code, with the same PAW files. A threshold shift is the vacuum step of a blank, which is the same stack with a layer of HfO₂, less this stack's.", "check_against_measurements": "This method missed its check: for six elements, differences between mean shifts were 0.32 V off, where 0.25 was allowed and predicting no change gives 0.44. That supports a large change's direction, and not its size. The other quantities are unchecked. No measured shift was compared for Nb.", "limits": "There is no silicon channel, gate metal or fixed charge, and the layer was put at the interface by hand. The potentials have no explicit long-range electrostatics. PET-MAD's energies favour large dipoles more than r²SCAN's do, so it probably exaggerates differences between layers. The slab's free faces can set its gap. The melt's height is fixed by an assumed volume for each oxide, which the added thickness mostly repeats.", "note": "This is one small glass. Its step scatters from glass to glass by 0.6 to 1.2 V, depending on the layer, so only the mean of many is a prediction. A state's shares are as the DFT code divides it among the atoms, and another division would give other shares.", "zero_of_the_shifts": "The blank only adds HfO₂ to HfO₂, which should shift nothing, yet its vacuum step lies 0.26 ± 0.05 V from that of the stack with no layer, for an unknown cause. So the zero of these shifts is unsure by about that much, and those from the blank were mostly more negative than the measured ones. This layer's mean shift is negative from the blank and positive from the stack with no layer, so the calculation doesn't show which way it moves a threshold.", "threshold_shift_of_all_cells_V": {"mean": -0.256, "standard_error": 0.071, "cells": 127, "mean_from_the_stack_with_no_layer": 0.009}, "r2SCAN": {"vacuum_step_hafnia_less_silica_eV": -1.08, "slab_gap_eV": 3.546, "highest_filled_state_shares": {"O": 0.95, "Si": 0.0, "Hf": 0.02, "La": 0.01, "Nb": 0.02}, "lowest_empty_state_shares": {"O": 0.3, "Si": 0.01, "Hf": 0.01, "La": 0.01, "Nb": 0.66}, "threshold_shift_V": 0.104, "largest_force_left_eV_per_angstrom": 0.088, "dopants": {"La": {"effective_coordination_number": 6.37, "oxygen_bond_angstrom": 2.443, "share_of_its_oxygens_on_Si": 0.0, "share_of_its_oxygens_on_Hf": 0.58}, "Nb": {"effective_coordination_number": 4.44, "oxygen_bond_angstrom": 1.9, "share_of_its_oxygens_on_Si": 0.18, "share_of_its_oxygens_on_Hf": 0.36}}, "Si_O_Si_bridges": 46, "oxygens_on_one_Si": 4, "O_O_bonds": 0}, "structure_from_the_learned_potentials": {"cell_angstrom": [10.5, 10.5, 30.0], "elements": "O O O O O O Si O Si Si Si O O O O O Si Si Si O O O O O O Si Si Si O O O Si O O O O Si O O O O Si O O O O Si Si O O Si Si O O Si O O O O O Si Si Si Si O O O Si O O O Si O O Hf O O Hf O Hf O O O Hf O Hf O O O O Hf O Hf Hf Hf Hf O O O O O O Hf O O O Hf O Hf O O O O Hf O O Hf Hf O O O Hf O O Hf O Hf O O O Hf Hf O O O Hf Hf O O O O Hf O O La O O Nb O O Nb O O O Nb O Nb O O O O O O La O Nb O O O Nb", "tags": "10111001101101000101001001100010000101111001000010001111001111100101010121112212222122111221211121121122211112112222121221122112211122122111222111111111111111111111111111", "positions_angstrom": [[8.129, 2.186, 10.453], [5.072, 6.774, 6.606], [5.813, 5.749, 9.873], [7.923, 4.782, 12.1], [0.482, 8.624, 12.159], [7.881, 7.636, 6.268], [1.552, 8.604, 6.611], [8.415, 8.743, 11.822], [4.24, 5.37, 9.877], [4.148, 9.952, 6.443], [8.243, 1.378, 11.902], [3.672, 6.478, 10.92], [2.979, 3.093, 6.513], [3.988, 10.012, 13.013], [3.766, 5.393, 8.335], [9.77, 1.144, 8.7], [4.413, 2.364, 6.744], [7.248, 9.559, 11.028], [8.202, 1.289, 9.104], [3.916, 3.906, 10.488], [1.189, 4.68, 8.094], [5.832, 3.13, 6.436], [1.704, 0.48, 12.167], [2.469, 7.542, 7.475], [9.342, 5.638, 5.547], [0.768, 7.067, 11.637], [3.326, 0.612, 12.061], [9.357, 4.074, 5.994], [6.7, 7.83, 8.46], [0.802, 9.751, 7.474], [0.989, 6.719, 10.056], [0.252, 5.694, 8.956], [4.373, 0.968, 5.896], [9.897, 6.681, 7.955], [2.63, 5.498, 6.012], [8.097, 6.68, 10.276], [3.447, 0.871, 8.897], [5.863, 3.244, 12.062], [0.59, 9.867, 10.038], [3.872, 4.775, 12.944], [9.884, 6.376, 12.126], [7.42, 2.819, 6.716], [1.883, 1.278, 8.714], [3.562, 2.155, 12.529], [0.444, 3.66, 5.906], [4.423, 2.023, 8.332], [1.805, 4.212, 6.638], [0.62, 0.262, 8.714], [8.142, 2.424, 13.109], [3.784, 10.035, 8.036], [9.432, 7.019, 6.415], [6.34, 7.835, 6.882], [6.131, 8.399, 10.812], [9.802, 4.818, 9.985], [6.62, 7.138, 9.886], [1.868, 6.524, 12.666], [8.34, 2.939, 5.308], [7.462, 1.465, 7.649], [8.485, 6.788, 14.449], [3.742, 0.542, 10.468], [4.275, 3.493, 12.033], [8.887, 5.574, 11.113], [3.47, 6.303, 12.543], [3.541, 6.37, 7.06], [8.438, 3.956, 7.392], [7.716, 10.28, 9.623], [2.795, 9.296, 5.738], [7.12, 3.683, 12.954], [5.598, 9.187, 6.318], [9.657, 0.559, 12.007], [0.24, 7.899, 5.871], [0.462, 10.174, 11.602], [7.698, 3.17, 22.674], [3.21, 2.411, 18.807], [2.23, 6.649, 20.525], [8.848, 6.543, 19.06], [7.697, 10.171, 22.674], [3.859, 1.416, 23.171], [8.666, 3.433, 19.07], [1.193, 6.665, 24.266], [7.741, 1.418, 24.631], [10.225, 6.667, 22.872], [10.224, 3.167, 22.874], [7.35, 3.183, 20.572], [2.488, 4.916, 24.642], [1.194, 3.165, 24.267], [0.853, 3.492, 18.798], [6.315, 8.528, 20.891], [1.034, 8.56, 20.396], [7.741, 4.918, 24.629], [6.448, 3.165, 24.261], [3.567, 8.367, 21.078], [9.111, 4.916, 23.159], [2.16, 3.14, 20.444], [4.927, 5.146, 19.116], [7.567, 10.224, 20.558], [0.047, 1.416, 24.687], [1.047, 4.91, 20.908], [1.474, 1.515, 16.784], [5.301, 1.415, 24.692], [6.296, 1.356, 20.821], [8.311, 8.026, 17.049], [1.194, 10.165, 24.267], [0.047, 4.917, 24.688], [2.447, 6.669, 22.685], [6.328, 5.009, 20.718], [10.066, 4.91, 19.517], [8.815, 4.952, 21.106], [4.846, 1.337, 19.42], [10.224, 10.165, 22.876], [6.95, 2.023, 16.825], [3.603, 1.448, 21.072], [4.972, 10.166, 22.879], [6.448, 6.665, 24.26], [2.488, 1.419, 24.643], [5.3, 8.415, 24.692], [4.86, 8.51, 19.474], [9.111, 1.416, 23.159], [6.071, 10.174, 18.855], [2.446, 3.17, 22.684], [7.698, 6.67, 22.674], [7.422, 6.724, 20.582], [3.487, 6.998, 18.915], [2.489, 8.418, 24.641], [3.86, 8.415, 23.169], [8.88, 8.391, 20.945], [2.096, 6.205, 17.085], [5.301, 4.916, 24.692], [7.74, 8.417, 24.628], [1.094, 1.32, 20.369], [2.211, 10.201, 20.629], [9.949, 8.294, 19.09], [0.046, 8.414, 24.689], [4.972, 3.166, 22.879], [0.084, 6.329, 16.511], [6.448, 10.164, 24.261], [9.112, 8.416, 23.158], [8.064, 4.713, 16.555], [8.779, 1.417, 20.966], [6.04, 6.887, 19.028], [4.972, 6.665, 22.877], [3.859, 4.915, 23.17], [2.446, 10.172, 22.685], [3.569, 4.929, 20.824], [9.984, 1.605, 18.538], [5.731, 3.173, 19.152], [6.973, 0.355, 11.973], [8.789, 6.413, 16.279], [1.896, 4.46, 16.012], [5.559, 5.028, 17.186], [3.787, 8.856, 14.688], [9.563, 0.571, 16.321], [2.392, 10.076, 15.155], [3.541, 10.127, 19.139], [0.718, 10.206, 16.097], [3.139, 4.725, 18.076], [2.683, 3.061, 16.958], [4.348, 2.837, 16.202], [0.697, 9.237, 17.675], [7.813, 9.492, 14.358], [8.802, 9.997, 18.922], [10.432, 9.022, 14.749], [2.934, 7.518, 15.901], [7.294, 10.159, 16.591], [5.198, 9.314, 15.685], [9.004, 8.437, 13.625], [4.225, 7.358, 13.469], [6.568, 4.092, 14.405], [0.899, 6.514, 18.889], [6.337, 3.66, 16.257]]}, "structure_after_r2SCAN": {"cell_angstrom": [10.5, 10.5, 30.0], "elements": "O O O O O O Si O Si Si Si O O O O O Si Si Si O O O O O O Si Si Si O O O Si O O O O Si O O O O Si O O O O Si Si O O Si Si O O Si O O O O O Si Si Si Si O O O Si O O O Si O O Hf O O Hf O Hf O O O Hf O Hf O O O O Hf O Hf Hf Hf Hf O O O O O O Hf O O O Hf O Hf O O O O Hf O O Hf Hf O O O Hf O O Hf O Hf O O O Hf Hf O O O Hf Hf O O O O Hf O O La O O Nb O O Nb O O O Nb O Nb O O O O O O La O Nb O O O Nb", "tags": "10111001101101000101001001100010000101111001000010001111001111100101010121112212222122111221211121121122211112112222121221122112211122122111222111111111111111111111111111", "positions_angstrom": [[8.146, 2.204, 10.438], [5.072, 6.774, 6.606], [5.851, 5.766, 9.861], [7.871, 4.788, 12.031], [0.429, 8.61, 12.123], [7.881, 7.636, 6.268], [1.552, 8.604, 6.611], [8.378, 8.772, 11.869], [4.273, 5.421, 9.874], [4.148, 9.952, 6.443], [8.263, 1.404, 11.889], [3.716, 6.558, 10.891], [2.979, 3.093, 6.513], [4.152, 10.221, 12.98], [3.766, 5.393, 8.335], [9.77, 1.144, 8.7], [4.413, 2.364, 6.744], [7.241, 9.585, 11.035], [8.202, 1.289, 9.104], [3.981, 3.966, 10.508], [1.189, 4.68, 8.094], [5.832, 3.13, 6.436], [1.745, 0.422, 12.183], [2.469, 7.542, 7.475], [9.342, 5.638, 5.547], [0.754, 7.046, 11.646], [3.342, 0.726, 12.044], [9.357, 4.074, 5.994], [6.7, 7.83, 8.46], [0.802, 9.751, 7.474], [0.988, 6.705, 10.058], [0.252, 5.694, 8.956], [4.373, 0.968, 5.896], [9.897, 6.681, 7.955], [2.63, 5.498, 6.012], [8.135, 6.734, 10.293], [3.447, 0.871, 8.897], [5.832, 3.215, 12.214], [0.616, 9.866, 10.03], [3.944, 4.915, 12.943], [9.922, 6.281, 12.137], [7.42, 2.819, 6.716], [1.883, 1.278, 8.714], [3.433, 2.292, 12.485], [0.444, 3.66, 5.906], [4.423, 2.023, 8.332], [1.805, 4.212, 6.638], [0.62, 0.262, 8.714], [8.181, 2.458, 13.09], [3.784, 10.035, 8.036], [9.432, 7.019, 6.415], [6.34, 7.835, 6.882], [6.13, 8.422, 10.804], [9.776, 4.814, 9.949], [6.649, 7.16, 9.897], [1.91, 6.59, 12.646], [8.34, 2.939, 5.308], [7.462, 1.465, 7.649], [8.525, 7.193, 14.558], [3.756, 0.602, 10.463], [4.274, 3.588, 12.07], [8.892, 5.576, 11.099], [3.52, 6.439, 12.526], [3.541, 6.37, 7.06], [8.438, 3.956, 7.392], [7.73, 10.279, 9.622], [2.795, 9.296, 5.738], [7.149, 3.715, 12.98], [5.598, 9.187, 6.318], [9.677, 0.556, 11.997], [0.24, 7.899, 5.871], [0.49, 10.165, 11.591], [7.746, 3.673, 22.476], [3.267, 2.834, 18.635], [2.286, 7.164, 20.349], [8.888, 6.967, 18.774], [7.746, 10.674, 22.477], [3.908, 1.919, 22.973], [8.755, 3.917, 18.926], [1.242, 7.168, 24.068], [7.79, 1.921, 24.433], [10.274, 7.17, 22.674], [10.273, 3.67, 22.676], [7.42, 3.668, 20.381], [2.537, 5.419, 24.444], [1.243, 3.668, 24.069], [0.925, 3.986, 18.594], [6.376, 9.005, 20.709], [1.109, 9.064, 20.208], [7.79, 5.421, 24.432], [6.497, 3.668, 24.063], [3.633, 8.862, 20.882], [9.16, 5.419, 22.961], [2.239, 3.64, 20.246], [4.989, 5.648, 18.929], [7.624, 10.726, 20.371], [0.096, 1.919, 24.489], [1.116, 5.401, 20.727], [1.593, 1.979, 16.574], [5.35, 1.918, 24.494], [6.35, 1.864, 20.612], [8.727, 8.622, 16.982], [1.243, 10.668, 24.069], [0.096, 5.42, 24.49], [2.496, 7.172, 22.487], [6.391, 5.491, 20.506], [10.152, 5.392, 19.336], [8.88, 5.491, 20.908], [4.926, 1.814, 19.207], [10.272, 10.668, 22.678], [7.15, 2.403, 16.87], [3.684, 1.949, 20.873], [5.021, 10.669, 22.681], [6.496, 7.168, 24.062], [2.537, 1.922, 24.446], [5.349, 8.918, 24.494], [4.932, 8.99, 19.291], [9.16, 1.919, 22.961], [6.156, 10.636, 18.69], [2.495, 3.673, 22.486], [7.747, 7.172, 22.476], [7.492, 7.204, 20.378], [3.564, 7.444, 18.747], [2.538, 8.921, 24.443], [3.909, 8.918, 22.972], [8.938, 8.84, 20.711], [2.158, 6.558, 16.971], [5.35, 5.418, 24.494], [7.789, 8.92, 24.431], [1.167, 1.819, 20.163], [2.273, 10.698, 20.426], [9.998, 8.798, 18.862], [0.095, 8.917, 24.491], [5.021, 3.668, 22.681], [0.117, 6.472, 16.445], [6.497, 10.667, 24.063], [9.16, 8.918, 22.961], [8.042, 5.154, 16.624], [8.823, 1.917, 20.79], [6.129, 7.382, 18.812], [5.021, 7.168, 22.68], [3.908, 5.418, 22.973], [2.495, 10.675, 22.487], [3.645, 5.419, 20.66], [10.052, 2.103, 18.306], [5.826, 3.671, 18.878], [6.971, 0.409, 11.936], [8.851, 6.811, 16.398], [2.141, 4.883, 15.797], [5.508, 5.499, 16.973], [3.938, 9.106, 14.641], [9.717, 1.008, 16.137], [2.622, 10.422, 15.129], [3.626, 10.611, 18.95], [0.877, 10.639, 15.931], [3.163, 5.124, 18.005], [2.807, 3.465, 16.797], [4.513, 3.116, 16.156], [0.84, 9.746, 17.546], [7.957, 9.957, 14.266], [8.889, 10.535, 18.773], [10.603, 9.442, 14.595], [2.98, 7.861, 15.81], [7.421, 10.606, 16.482], [5.379, 9.481, 15.643], [9.08, 8.764, 13.652], [4.245, 7.545, 13.415], [6.732, 4.218, 14.445], [0.954, 7.018, 18.733], [6.404, 4.015, 16.313]]}, "run_times": ["melt and quench of 2 cells with the learned potential PET-MAD, 64 runs (170 atoms): 2,543 to 5,488 s each on 4 vCPUs (AMD EPYC, Intel Xeon).", "r²SCAN relaxation, 128 runs (170 atoms): 110 to 845 s each on 16 vCPUs (AMD EPYC, Intel Xeon).", "HSE06 single point, 4 runs (170 atoms): 463 to 545 s each on 16 vCPUs (AMD EPYC)."]}